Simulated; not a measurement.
{"formula": "Ca2CrTiO6", "space_group": "P2_1/c", "property": "orbital make-up of the electronic states", "method": {"name": "r²SCAN+U (U = 1 eV on Cr and 1.4 eV on Ti), with Löwdin's projections of the states", "program": "our DFT code", "known_error": "In our tests on eleven compounds of Cr to Ni, VASP's U, which acts on other orbitals than our DFT code's, gave the d states 1 to 9 points more of the valence edge, in one made the lowest empty state another band's, and moved the d states' centre up by up to 0.4 eV and the anion's p down by up to 0.6 in the five where those were compared, while another choice of orbitals often changes a share by 10 to 60% of itself."}, "notes": ["Our DFT code projects the states on free atoms' orbitals, made orthogonal by Löwdin's method, and our own script averages over energy, so counts and shares are approximate.", "A shell's centre is the mean energy of the middle 80% of its filled states, over all its element's atoms, and its marks are the means around their 10% and 90% points. Its count includes its share of the bonds, so a formally empty shell has one too.", "What a shell has below the lowest energy that is counted, as in the 2s bands of N, O and F, is left out, so its count can be short.", "Energies are from the valence-band top, and states are counted down to −12 eV. A shell may have gaps between its marks, so its centre is a mean and needn't be a level. Weight in a distant band can pull a mark far out, and the centre too.", "The U lowers the filled states of the shell that it acts on and raises the empty ones, so these figures depend on its size.", "The shares of the highest filled and the lowest empty state are means over any states that are degenerate with them. Those within 0.3 eV can differ, since a flatter band nearby can outweigh that state.", "The rest of the states lies in shells that aren't named, such as most elements' outer s, or in no orbital, as between the atoms. Most metals' empty p shells aren't projected on, so their neighbours' counts and shares take in part of that weight.", "The empty d shell of Ca is projected on for the shares, and not for the counts.", "The d shell of Ca is wide enough to take in part of the neighbours' states, so its weight in the filled states can be too high.", "The remaining notes are on the crystal's structure and ground state.", "r²SCAN+U can choose the wrong magnetic order, or give one to a crystal that really has none."], "caution": "The crystal's structure or ground state is in some doubt; see the notes after the results.", "values": {"filled_shells": {"Cr 3d": {"electrons_per_atom": 3.9, "centre_eV": -3.34, "lower_mark_eV": -5.1, "upper_mark_eV": -0.3}, "Ti 3d": {"electrons_per_atom": 2.0, "centre_eV": -3.81, "lower_mark_eV": -5.2, "upper_mark_eV": -1.8}, "O 2p": {"electrons_per_atom": 5.1, "centre_eV": -2.88, "lower_mark_eV": -4.9, "upper_mark_eV": -1.1}}, "shares_within_0.3_eV_of_the_valence_band_top_percent": {"O 2p": 51, "Cr 3d": 43, "Ca 3d": 2, "Ti 3d": 1, "the rest": 3}, "shares_within_0.3_eV_of_the_conduction_band_bottom_percent": {"Cr 3d": 61, "O 2p": 32, "Ti 3d": 2, "Ca 3d": 2, "the rest": 3}, "shares_of_the_highest_filled_state_percent": {"O 2p": 49, "Cr 3d": 44, "Ca 3d": 2, "Ti 3d": 1, "the rest": 3}, "shares_of_the_lowest_empty_state_percent": {"Cr 3d": 59, "O 2p": 31, "Ti 3d": 4, "Ca 3d": 2, "the rest": 3}, "other_spins_edge_below_the_valence_band_top_eV": 0.81, "other_spins_edge_above_the_conduction_band_bottom_eV": 1.16, "top_and_bottom_have_opposite_spins": false}, "structure": {"cell": {"a": 5.324, "b": 5.418, "c": 9.209, "beta": 125.38}, "sites": [["Ca", "4e", 0.2577, 0.0403, 0.7494], ["Cr", "2a", 0, 0, 0], ["Ti", "2d", 0.5, 0, 0.5], ["O", "4e", 0.1729, 0.0159, 0.2452], ["O", "4e", 0.2527, 0.7109, 0.0392], ["O", "4e", 0.3202, 0.2075, 0.0372]], "relaxed_in": "r²SCAN+U (U = 1 eV on Cr and 1.4 eV on Ti)", "starting_structure": "a calculated one from the Alexandria database"}, "ground_state": {"method": "r²SCAN+U", "program": "our DFT code", "energy_above_hull_meV_per_atom": 23, "magnetic_order": "ferromagnetic"}, "notes_on_the_results": {"notes": ["The remaining notes are on the crystal's structure and ground state.", "The electrons with a U may settle in several states, and this is the lowest that a search found in this cell.", "In our tests on oxides of tetravalent or pentavalent Cr, so narrow a gap in r²SCAN with a U was typically a quarter of HSE06's. So it may be several times too narrow, though the only one that we could set against measurement was too wide."]}, "run_times": {"this_property": ["Our DFT code, r²SCAN+U single point with density of states, 2 runs (20 atoms, 144 k-points, 880-point k-mesh for the density of states, spin-polarised): 91 s to 1.8 min each on 16 vCPUs (AMD EPYC).", "Of these, the runs added for the analysis of the shells (methods run: r²SCAN+U) used 24 vCPU-minutes.", "Of these, the runs added for the analysis of the band edges (methods run: r²SCAN+U) used 29 vCPU-minutes.", "A calculation may also rest on runs that weren't added for it."]}}